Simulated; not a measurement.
{"formula": "Ce12Re5C15", "space_group": "P-62m", "property": "magnetic moments under pressure", "method": {"name": "r²SCAN, from cells of slightly less and more volume with the shape and atoms relaxed, at 0 K", "program": "dft", "known_error": "In our tests of r²SCAN on three strongly magnetic metals, the net moment's fall with pressure was within 12% of the measured one in two of them, but three times too small in YFe₂, and in 29 crystals whose d ln m/d ln V was 1 or more, another meta-GGA found no magnetic order in half, and typically differed by a factor of two in the rest."}, "notes": ["The values leave out spin–orbit coupling.", "The remaining notes are on the crystal's structure and ground state.", "r²SCAN leaves the 4f electron of trivalent Ce at the Fermi level, which can make an insulator a metal. A partly filled 4f shell has several states in r²SCAN, and a calculation can end in one that is up to 0.1 eV per atom above the lowest.", "r²SCAN can give a metal moments that are too large, or that the real one lacks, and can choose the wrong order."], "caution": "Some of these results are doubtful; see the notes after them.", "values": {"log_moment_slope_with_log_volume": null, "hydrostatic_bulk_modulus_GPa": null}, "structure": {"cell": {"a": 10.914, "c": 5.286}, "sites": [["Ce", "3f", 0.2077, 0, 0], ["Ce", "3f", 0.5791, 0, 0], ["Ce", "6k", 0.1872, 0.4606, 0.5], ["Re", "2c", "1/3", "2/3", 0], ["Re", "3g", 0.8502, 0, 0.5], ["C", "3g", 0.2123, 0, 0.5], ["C", "3g", 0.55, 0, 0.5], ["C", "3g", 0.6739, 0, 0.5], ["C", "6j", 0.1862, 0.4716, 0]], "relaxed_in": "r²SCAN", "starting_structure": "a calculated one from the Materials Project"}, "ground_state": {"method": "r²SCAN", "program": "dft", "energy_above_hull_meV_per_atom": 0, "magnetic_order": "ferromagnetic", "kind_of_order_is_decided_in_this_method": false}, "notes_on_the_results": {"notes": ["Under pressure the energy jumps in a strained cell, as it does where the electrons end in another state, so the numbers that follow may be far off, and don't count as results. With 2% less and more volume (steps of 0.02 in ln V), and the shape and atoms relaxed, in the same magnetic order, the pressure changes by +2.79 and −1.90 GPa, which is a bulk modulus of 117 GPa. Each 1% of volume changes a by 0.34% and c by 0.32%. The integral of the spin density's size, which is 0.35 μB per atom, changes by −9.53% when squeezed and by +0.80% when stretched, but some spins turn over, so no slope is given.", "Its elastic constants didn't settle whether the structure is mechanically stable, and these results are for it with its symmetry kept.", "The remaining notes are on the crystal's structure and ground state.", "The magnetic order is undecided, since the lowest states are too close to rank with confidence.", "Spin–orbit coupling takes the ground state's density of states at the Fermi level from 0.68 to 0.87 per eV per atom. So large a change may come from a sharp peak, and is then unreliable."]}, "run_times": {"this_property": ["r²SCAN relaxation in a fixed cell, 3 runs (32 atoms, 250 k-points, spin-polarised): from 23 min to 26 min (both of those: 7 steps) on 16 vCPUs (AMD EPYC), summing to 73 min.", "r²SCAN relaxation in a fixed cell, 4 runs (32 atoms, 250 k-points, spin-polarised): from 49 min to 77 min (both of those: 8 steps) on 32 vCPUs, summing to 4.1 h.", "r²SCAN relaxation in a fixed cell, with its SCF unconverged, 4 runs (32 atoms, 250 k-points, spin-polarised): from 11 min to 23 min (1 step) on 16 vCPUs (AMD EPYC), summing to 58 min.", "Together these used 165 vCPU-hours."]}}